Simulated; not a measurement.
{"formula": "Gd3CoAl3Ge2", "space_group": "P-62m", "property": "electric field gradients and quadrupole couplings", "method": {"name": "r²SCAN", "program": "dft", "known_error": "In our tests on 74 crystals, none a known magnet or with a U, 83 quadrupole couplings lay typically 10% from the measured ones, but small ones can be far off, and in four salts with nearly degenerate d orbitals Fe's Mössbauer splittings were mostly 1.6 to 3 times too large."}, "notes": ["The gradients are for atoms at rest. Vzz is the tensor's principal value of largest size. A coupling is the size of eQVzz/h, for the isotope's tabulated quadrupole moment Q (Stone, IAEA, INDC(NDS)-0833, 2021).", "Spin–orbit coupling is left out, which can move the gradients at and beside Gd. In our tests it moved some heavy elements' by next to nothing, and Bi's in Bi₂Se₃ by over half.", "The gradient at Gd is less sure than the known error says: in our tests on three metals, Gd's was 0.4 to 1.6 times the measured one.", "The gradients are those of the magnetic state, whose order, uneven filling of the orbitals or slight distortion can give a site a gradient or an asymmetry that the structure's symmetry forbids. Where it makes a site's atoms differ, the largest is given. An NQR line leaves out the hyperfine field of that order, which would split it.", "The remaining notes are on the crystal's structure and ground state.", "r²SCAN can give a metal moments that are too large, or that the real one lacks, and can choose the wrong order."], "caution": "Some of these results are doubtful; see the notes after them.", "values": {"sites": {"Gd": {"Vzz_1e21_V_per_m2": -3.45, "asymmetry": 0.52, "isotope": "155Gd", "quadrupole_coupling_size_MHz": 106, "highest_NQR_line_MHz": 55.3}, "Co": {"Vzz_1e21_V_per_m2": 4.44, "asymmetry": 0.0, "isotope": "59Co", "quadrupole_coupling_size_MHz": 45.1, "highest_NQR_line_MHz": 9.66}, "Al": {"Vzz_1e21_V_per_m2": -2.47, "asymmetry": 0.08, "Vzz_axis": "along c", "isotope": "27Al", "quadrupole_coupling_size_MHz": 8.76, "highest_NQR_line_MHz": 2.63}, "Ge": {"Vzz_1e21_V_per_m2": -10.3, "asymmetry": 0.0, "isotope": "73Ge", "quadrupole_coupling_size_MHz": 48.7, "highest_NQR_line_MHz": 8.12}}}, "structure": {"cell": {"a": 6.959, "c": 4.207}, "sites": [["Gd", "3f", 0.4013, 0, 0], ["Co", "1a", 0, 0, 0], ["Al", "3g", 0.774, 0, 0.5], ["Ge", "2d", "1/3", "2/3", 0.5]], "relaxed_in": "r²SCAN", "starting_structure": "a calculated one from the Open Quantum Materials Database"}, "ground_state": {"method": "r²SCAN", "program": "dft", "energy_above_hull_meV_per_atom": 0, "magnetic_order": "antiferromagnetic"}, "notes_on_the_results": {"notes": ["By Löwdin's projections, Al's p orbital along the axis of Vzz holds 0.90 electrons, and the two across it 0.67 each on average. These counts move charge from anions to cations, so they compare only between sites with like neighbours, and to about 0.03 electron. In our tests such counts followed large changes of a gradient, but not always those of about 10%.", "At Gd, Co and Ge, a coarser mesh of k-points may change the gradient by up to a quarter, or by 0.04 × 10²¹ V/m² where it is small."]}, "run_times": {"this_property": ["r²SCAN single point with electric field gradients, 2 runs (18 atoms, spin-polarised): 59 s (648 k-points) and 60 s (294 k-points) on 16 vCPUs (AMD EPYC).", "r²SCAN single point (18 atoms, 294 k-points, spin-polarised): 58 s on 16 vCPUs (AMD EPYC).", "Together these used 47 vCPU-minutes."]}}